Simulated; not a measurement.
{"formula": "PtBi2", "space_group": "Pa-3", "property": "Seebeck coefficient against doping and temperature", "of": {"carriers": "holes"}, "method": {"name": "Boltzmann equation at a constant relaxation time, on HSE06's bands with spin–orbit coupling, as our own script fitted them to its levels and r²SCAN's", "program": "The DFT code and BoltzTraP2 26.3.1", "known_error": "In our tests on five undoped semimetals at 300 K, it had the wrong sign in two, and missed the measured coefficients by 8 to 79 μV/K, while it gave another, Fe₂VAl, a false gap of about 1 eV. In later tests with the DFT code on ScAs and WSi₂, whose bands overlap by over 1 eV, it had the right signs, and missed their small coefficients by up to 7 μV/K. Our only test on a doped crystal whose bands overlap by over 0.1 eV in r²SCAN was Cu₃SbSe₄, which is really a semiconductor, and there it missed measured coefficients by up to 370 μV/K."}, "notes": ["BoltzTraP2 interpolated the bands from 569 k-points that symmetry leaves distinct, and misses further points near the edges by about 2 meV.", "Each mass is that of one parabolic band with as many holes and the same conductivity or Seebeck coefficient. Those are of the holes alone, and count the undoped crystal's own among them.", "While one sign of carrier conducts, the coefficient depends on how the relaxation time changes with energy, and not on its length. The second set of values has scattering in proportion to the density of states, which in doped crystals missed measurements by more, nearly always falling short, and sometimes had the wrong sign. Among undoped semimetals it had the measured sign in CoSi, NbP, NbAs, TaAs and ScAs, but on r²SCAN's bands not in Fe₂VAl.", "Doping only moves the Fermi level in the static crystal's bands, which is crude at 10²¹ per cm³. Phonon drag and polarons are left out, and whether the crystal can be so doped or so heated isn't calculated.", "The remaining notes are on the crystal's structure and ground state.", "A real form can lie above another if it is made at high pressure or temperature. DFT can also misrank two forms, as r²SCAN puts rutile above anatase, and hcp Co above bcc."], "caution": "Some of these results are doubtful; see the notes after them.", "values": {"net_doping_per_cm3": [1e+18, 1e+19, 1e+20, 1e+21], "seebeck_coefficient_microvolt_per_K": {"300 K": [7, 8, 10, 23], "600 K": [13, 14, 17, 32], "900 K": [9, 10, 13, 30]}, "seebeck_coefficient_with_scattering_by_density_of_states_microvolt_per_K": {"300 K": [-9, -9, -11, -24], "600 K": [-19, -19, -21, -31], "900 K": [-23, -24, -25, -35]}, "conductivity_over_relaxation_time_1e18_per_ohm_m_s": {"300 K": [97, 98, 99, 130], "600 K": [100, 100, 100, 130], "900 K": [110, 110, 110, 130]}, "undoped_seebeck_coefficient_microvolt_per_K": {"300 K": 7, "600 K": 13, "900 K": 9}, "undoped_seebeck_coefficient_with_scattering_by_density_of_states_microvolt_per_K": {"300 K": -9, "600 K": -19, "900 K": -23}, "undoped_conductivity_over_relaxation_time_1e18_per_ohm_m_s": {"300 K": 97, "600 K": 100, "900 K": 110}, "undoped_carriers_of_each_sign_per_cm3": {"300 K": 3.6e+20, "600 K": 4.2e+20, "900 K": 5.3e+20}, "fermi_level_below_the_valence_band_top_eV": {"300 K": [0.24, 0.24, 0.26, 0.37], "600 K": [0.23, 0.23, 0.24, 0.35], "900 K": [0.22, 0.22, 0.23, 0.33]}, "conductivity_mass_in_electron_masses": {"300 K": [0.17, 0.17, 0.18, 0.27], "600 K": [0.2, 0.2, 0.21, 0.29], "900 K": [0.25, 0.25, 0.26, 0.34]}, "seebeck_mass_in_electron_masses": {"300 K": [0.7, 0.71, 0.74, 1.2], "600 K": [0.82, 0.83, 0.85, 1.1], "900 K": [0.9, 0.91, 0.92, 0.99]}, "highest_power_factor_over_relaxation_time_1e10_W_per_m_K2_s": {"300 K": 6.9, "600 K": 13, "900 K": 11}, "doping_at_that_power_factor_per_cm3": {"300 K": 1e+21, "600 K": 1e+21, "900 K": 1e+21}, "seebeck_coefficient_at_that_power_factor_microvolt_per_K": {"300 K": 23, "600 K": 32, "900 K": 30}, "overlap_of_these_bands_eV": 0.5}, "structure": {"cell": {"a": 6.734}, "sites": [["Pt", "4a", 0, 0, 0], ["Bi", "8c", 0.3709, 0.3709, 0.3709]], "relaxed_in": "r²SCAN+rVV10", "starting_structure": "a measured one from the Crystallography Open Database"}, "ground_state": {"method": "r²SCAN+rVV10", "program": "dft", "energy_above_hull_meV_per_atom": 7, "magnetic_order": "none"}, "notes_on_the_results": {"notes": ["The bands are r²SCAN's, corrected by a fit to HSE06's own levels at 46 k-points. Near the edges the fit misses a point that is left out of it by about 5 meV, on average.", "The bands have an overlap of 0.50 eV, against an overlap of 0.47 eV in r²SCAN with spin–orbit coupling. A narrow gap or an overlap can change much with the method, and these results with it.", "Within 0.3 eV of their top, the valence bands have maxima at a point near k = (0.38, 0, 0.35) (12 valleys). Here k is in the reciprocal axes of the conventional cell. Valleys with a barrier of under 15 meV between them count as one.", "If the real crystal has a gap, even HSE06 may leave it too narrow or closed, since the structure was relaxed without one, which can move the bonds that set it.", "The undoped crystal's own electrons and holes change the coefficient by 10 μV/K or more up to 10²¹ per cm³ at 300 K, up to 10²¹ at 600 K and up to 10²¹ at 900 K, and the second set's often at heavier doping and lower temperature too. Those values hang on the overlap, and on giving electrons and holes the same relaxation time.", "The undoped values hang on the overlap, and the coefficient above all on the assumption that electrons and holes have the same relaxation time. At 300, 600 and 900 K the two sets disagree even in its sign, so the bands alone don't settle it.", "The highest power factor is sought among the dopings of 10¹⁷ to 10²¹ per cm³ that give the coefficient the carriers' own sign, and leave the Fermi level within 0.5 eV of the overlap. At 300, 600 and 900 K it is still rising at one of those limits. At 300, 600 and 900 K its coefficient is under 100 μV/K in size, so the carriers' own conduction of heat would leave a poor thermoelectric.", "The remaining notes are on the crystal's structure and ground state.", "The crystal lies 7 meV per atom above another structure of this formula, one from the Materials Project in space group Pbca.", "Spin–orbit coupling takes the ground state's density of states at the Fermi level from 0.27 to 0.20 per eV per atom."]}, "run_times": {"this_property": ["r²SCAN single point, 2 runs (12 atoms): 7 s (32 k-points) and 18 s (432 k-points) on 4 vCPUs (AMD EPYC).", "r²SCAN single point with band energies, 2 runs (12 atoms, 128 k-points): 10 s (bands at 58 k-points) and 15 s (bands at 165 k-points) on 16 vCPUs (AMD EPYC).", "r²SCAN single point with band energies, 2 runs (12 atoms, 128 k-points, bands at 27 k-points): 17 to 20 s each on 4 vCPUs (AMD EPYC).", "r²SCAN+SOC single point with band energies, 14 runs (12 atoms, 250 k-points): from 26 s (bands at 4 k-points) to 66 s (bands at 63 k-points) on 16 vCPUs, summing to 11 min.", "Gaussian-process model of a hybrid's correction to the bands, 4 runs: 3 s each on 4 vCPUs (AMD EPYC), summing to 12 s.", "HSE06+SOC single point with band energies, 7 runs (12 atoms, 3×3×3 k-mesh, bands at 6 k-points, light settings): 68 to 95 s each on 32 vCPUs (AMD EPYC), summing to 9.3 min.", "BoltzTraP2, band interpolation and Boltzmann transport (12 atoms, 12 bands, 569 irreducible k-points): 12 s on 4 vCPUs (AMD EPYC).", "BoltzTraP2, band interpolation and search for valleys (12 atoms, 12 bands, 569 irreducible k-points): 9 s on 4 vCPUs (AMD EPYC).", "Together these used 8.0 vCPU-hours."]}}